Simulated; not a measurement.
{"formula": "La5Si2As2", "space_group": "Cmce", "property": "Bader charges", "method": {"name": "r²SCAN+rVV10, with Bader's analysis of the density", "program": "our DFT code", "known_error": "In our tests on over 100 crystals, our DFT code's and VASP's mean charges of an element differed by 0.01 e in the median, and by about 0.3 e at most, in perchlorates, where our DFT code's match a calculation with all the electrons."}, "notes": ["Sites are numbered by element in the order of the structure's list, and are given only where an element's atoms differ by 0.05 e or more.", "A Bader charge is not an oxidation state: in a salt it's usually smaller, and in an alloy it also counts how the atoms share the space.", "Our own script averages the atoms' charges, and gives any maximum of the density on a bond between two like atoms of a non-metal or metalloid to those atoms.", "Electrons between the atoms, as in an electride, count as an atom's unless the density has a maximum there."], "caution": "The crystal's structure or ground state is in some doubt; see the notes after the results.", "values": {"mean_charges_e": {"La": 1.34, "Si": -1.61, "As": -1.74}, "charges_of_unlike_sites_e": {"La1": 1.19, "La2": 1.38}, "mean_basin_volumes_Å3": {"La": 24.3, "Si": 29.8, "As": 34.0}}, "structure": {"cell": {"a": 15.324, "b": 8.023, "c": 8.106}, "sites": [["La", "4a", 0, 0, 0], ["La", "16g", 0.1388, 0.1767, 0.3285], ["Si", "8f", 0, 0.1107, 0.611], ["As", "8d", 0.203, 0, 0]], "relaxed_in": "r²SCAN+rVV10", "starting_structure": "a calculated one from the Alexandria database"}, "ground_state": {"method": "r²SCAN+rVV10", "program": "our DFT code", "energy_above_hull_meV_per_atom": 13, "magnetic_order": "ferromagnetic"}, "notes_on_the_results": {"notes": ["The remaining notes are on the crystal's structure and ground state.", "DFT often gives a metal weak moments that the real one lacks, so this one's may not be real."]}, "run_times": {"this_property": ["Our DFT code, r²SCAN+rVV10 single point with Bader charges (18 atoms, 200 k-points, spin-polarised): 96 s on 16 vCPUs (AMD EPYC)."]}}